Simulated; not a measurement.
{"formula": "HgSnSe", "space_group": "Cmme", "property": "a calculation that gave no result", "of": {"calculation": "the vibrations' shifts with pressure"}, "method": {"name": "the vibrations' shifts with pressure, for the crystal as relaxed in r²SCAN+rVV10", "program": "dft"}, "caution": "Some of these results are doubtful; see the notes after them.", "structure": {"cell": {"a": 5.913, "b": 6.014, "c": 8.958}, "sites": [["Hg", "4c", 0, 0, 0], ["Sn", "4g", 0, 0.25, 0.3358], ["Se", "4g", 0, 0.25, 0.6445]], "relaxed_in": "r²SCAN+rVV10", "starting_structure": "a calculated one from the Alexandria database"}, "ground_state": {"method": "r²SCAN+rVV10", "program": "dft", "energy_above_hull_meV_per_atom": 43, "magnetic_order": "none"}, "notes_on_the_results": {"notes": ["No shifts with pressure are given, since the cell's shape doesn't follow smoothly.", "The remaining notes are on the crystal's structure and ground state.", "The crystal's relaxation began in space group C2/m with 6 atoms in the primitive cell, and ended within 0.03 Å of the higher symmetry of space group Cmme."]}, "run_times": {"this_calculation": ["r²SCAN+rVV10 relaxation in a fixed cell, 9 runs (6 atoms, 588 k-points): from 8 s (2 steps) to 27 s (5 steps) on 16 vCPUs (AMD EPYC), summing to 2.7 min."]}}